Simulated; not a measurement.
{"formula": "Ca4RhZn3", "space_group": "Pmm2", "property": "Bader charges", "method": {"name": "r²SCAN, with Bader's analysis of the density", "program": "our DFT code", "known_error": "In our tests on over 100 crystals, our DFT code's and VASP's mean charges of an element differed by 0.01 e in the median, and by about 0.3 e at most, in perchlorates, where our DFT code's match a calculation with all the electrons."}, "notes": ["Sites are numbered by element in the order of the structure's list, and are given only where an element's atoms differ by 0.05 e or more.", "A Bader charge is not an oxidation state: in a salt it's usually smaller, and in an alloy it also counts how the atoms share the space.", "Our own script averages the atoms' charges, and gives any maximum of the density on a bond between two like atoms of a non-metal or metalloid to those atoms.", "Electrons between the atoms, as in an electride, count as an atom's unless the density has a maximum there."], "values": {"mean_charges_e": {"Ca": 1.31, "Rh": -1.84, "Zn": -1.13}, "charges_of_unlike_sites_e": {"Zn1": -0.9, "Zn2": -1.25, "Zn3": -1.23}, "mean_basin_volumes_Å3": {"Ca": 16.4, "Rh": 36.2, "Zn": 33.0}}, "structure": {"cell": {"a": 4.229, "b": 4.288, "c": 11.064}, "sites": [["Ca", "1a", 0, 0, 0], ["Ca", "1b", 0, 0.5, 0.3068], ["Ca", "1c", 0.5, 0, 0.5324], ["Ca", "1d", 0.5, 0.5, 0.7994], ["Rh", "1a", 0, 0, 0.7187], ["Zn", "1b", 0, 0.5, 0.6028], ["Zn", "1c", 0.5, 0, 0.2211], ["Zn", "1d", 0.5, 0.5, 0.0973]], "relaxed_in": "r²SCAN", "starting_structure": "a calculated one from the Alexandria database"}, "ground_state": {"method": "r²SCAN", "program": "our DFT code", "energy_above_hull_meV_per_atom": 21, "magnetic_order": "none"}, "run_times": {"this_property": ["Our DFT code, r²SCAN single point with Bader charges (8 atoms, 432 k-points): 43 s on 4 vCPUs (AMD EPYC)."]}}